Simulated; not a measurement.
{"formula": "Ca4LaO(BO3)3", "space_group": "Cm", "property": "relaxed structure and ground state", "method": {"name": "r²SCAN0", "program": "dft", "in_general": "The crystal is relaxed with density functional theory in a plane-wave PAW code, using r²SCAN0, a hybrid of r²SCAN with a quarter of exact exchange, with spin. DFT starts from a learned potential's guess (PET-MAD or PET-OMat) where that lies near the starting structure, and from the starting structure too where the guess goes far. A few collinear magnetic orders are tried wherever a moment survives, and the relaxation keeps the starting symmetry unless such an order lowers it. All this is at 0 K, for perfectly ordered crystals, without zero-point energy, spin–orbit coupling, a Hubbard U or long-range dispersion forces. Here r²SCAN relaxes each crystal first and searches its magnetic orders. r²SCAN0 then relaxes it again on a coarser k-mesh, and its energy is corrected to the usual mesh by the change that r²SCAN shows between the two. In HSE06, where we tested it, that leaves an error of about 2 meV per atom in an insulator, and up to 20 in a metal. Where both functionals give a crystal no moments and a gap of over 0.15 eV, and r²SCAN shows that the coarser mesh displaces its structure, that is corrected in the same way."}, "values": {"volume_Å3_per_atom": 12.79, "density_g_per_cm3": 3.55, "formation_energy_eV_per_atom": -3.256, "band_gap_eV": 7.14, "least_direct_gap_eV": 7.14, "magnetic_order": "none"}, "structure": {"cell": {"a": 8.124, "b": 15.985, "c": 3.618, "beta": 101.43}, "sites": [["Ca", "4b", 0, 0.1144, 0], ["Ca", "4b", 0.1289, 0.3188, 0.3387], ["La", "2a", 0.3534, 0, 0.6658], ["B", "2a", 0.7413, 0, 0.3765], ["B", "4b", 0.3127, 0.1959, 0.7574], ["O", "2a", 0.174, 0, 0.0827], ["O", "2a", 0.5689, 0, 0.28], ["O", "4b", 0.1605, 0.1688, 0.5589], ["O", "4b", 0.3216, 0.2706, 0.9434], ["O", "4b", 0.326, 0.4254, 0.4245], ["O", "4b", 0.4548, 0.1485, 0.7638]], "relaxed_in": "r²SCAN0", "starting_structure": "a measured one from the Crystallography Open Database", "before_relaxation": {"space_group": "Cm", "cell": {"a": 8.183, "b": 16.11, "c": 3.623, "beta": 101.36}, "sites": [["Ca", "4b", 0, 0.1138, 0], ["Ca", "4b", 0.124, 0.32, 0.3307], ["La", "2a", 0.3505, 0, 0.6651], ["B", "2a", 0.7419, 0, 0.3761], ["B", "4b", 0.3127, 0.1954, 0.7531], ["O", "2a", 0.1752, 0, 0.0811], ["O", "2a", 0.5707, 0, 0.2791], ["O", "4b", 0.1591, 0.1699, 0.5582], ["O", "4b", 0.3238, 0.2703, 0.9421], ["O", "4b", 0.3274, 0.4256, 0.4252], ["O", "4b", 0.454, 0.1478, 0.7587]]}}, "measured": ["Measured at an unlisted temperature: a = 8.183 Å, b = 16.110 Å, c = 3.623 Å and β = 101.36° (Zhurnal Neorganicheskoi Khimii 48, 5, 2003; COD 1510887). The relaxed volume is 1.6% smaller. In the measured cell, the relaxed fractional coordinates put every atom within 0.05 Å of its measured place."], "notes_on_the_results": {"notes": ["Relaxed Ca₄LaO(BO₃)₃: space group Cm, 18 atoms in the primitive cell, 12.79 Å³ per atom, 3.55 g/cm³", "Neighbours: Ca1 has 6 O at 2.29 to 2.41 Å [CaO₆ octahedron, angles 80 to 100°]. Ca2 has 8 O (6 at 2.32 to 2.54 and 2 at 2.94 to 2.98 Å). La has 6 O at 2.30 to 2.54 Å [LaO₆ octahedron, uneven bonds, angles 74 to 105°; 2 more O at 3.11 Å]. B1 and B2 have 3 O at 1.37 to 1.38 Å. O1 has 2 Ca at 2.29 Å and 2 La at 2.30 and 2.31 Å. O2 has 1 B at 1.37 Å, 2 La at 2.45 and 2.54 Å and 2 Ca at 2.94 Å. O3 and O5 have 1 B at 1.37 Å and 3 Ca at 2.32 to 2.52 Å. O4 has 1 B at 1.37 Å and 4 Ca (3 at 2.32 to 2.54 and 1 at 2.98 Å). O6 has 1 B at 1.38 Å, 2 Ca at 2.33 and 2.35 Å and 1 La at 2.51 Å. The shortest Ca–B distance is 2.74 Å, Ca–Ca 3.57 Å, La–La 3.62 Å and Ca–La 3.80 Å.", "Formation energy: −3.256 eV per atom, from fcc Ca (space group Fm-3m), double hcp La (space group P6_3/mmc), α-rhombohedral B (space group R-3m) and O₂ molecules.", "Magnetism: no moments.", "r²SCAN had relaxed the crystal to 12.92 Å³ per atom.", "Band gap (r²SCAN0): 7.14 eV, direct, at Γ. On this structure r²SCAN's gap is 4.97 eV, and direct."]}, "run_times": {"this_calculation": ["r²SCAN single point, 2 runs (18 atoms): 9 s (15 k-points) and 32 s (48 k-points, spin-polarised) on 4 vCPUs (Intel Xeon).", "r²SCAN single point, 2 runs (18 atoms, 192 k-points): 8 to 10 s each on 16 vCPUs (AMD EPYC).", "r²SCAN relaxation (18 atoms, 48 k-points, 6 steps): 7 s on 16 vCPUs (AMD EPYC).", "r²SCAN0 relaxation (18 atoms, 15 k-points, 5 steps): 23 s on 16 vCPUs (AMD EPYC).", "r²SCAN single point with band energies (18 atoms, 48 k-points, bands at 94 k-points): 10 s on 16 vCPUs (AMD EPYC).", "r²SCAN single point with band energies (18 atoms, 48 k-points, bands at 20 k-points): 30 s on 4 vCPUs (Intel Xeon).", "r²SCAN0 single point with band energies (18 atoms, 24 k-points, bands at 1 k-point): 32 s on 16 vCPUs (AMD EPYC).", "Together these used 29 vCPU-minutes."]}}